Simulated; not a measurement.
{"formula": "Sc3PSe2", "space_group": "Immm", "property": "electric field gradients and quadrupole couplings", "method": {"name": "r²SCAN", "program": "dft", "known_error": "In our tests on 74 crystals, 83 quadrupole couplings of various elements lay typically 10% from the measured ones, and within 25% four times in five, though small ones can be far off."}, "notes": ["The gradients are for atoms at rest. Vzz is the tensor's principal value of largest size. A coupling is the size of eQVzz/h, for the isotope's tabulated quadrupole moment Q (Stone, IAEA, INDC(NDS)-0833, 2021). A site's number counts its element's sites in the structure's order."], "caution": "Some of these results are doubtful; see the notes after them.", "values": {"sites": {"Sc1": {"Vzz_1e21_V_per_m2": -2.97, "asymmetry": 0.02, "Vzz_axis": "along b (towards a neighbouring P)", "isotope": "45Sc", "quadrupole_coupling_size_MHz": 15.8, "highest_NQR_line_MHz": 3.39}, "Sc2": {"Vzz_1e21_V_per_m2": 1.02, "asymmetry": 0.36, "Vzz_axis": "along b (towards a neighbouring Se)", "isotope": "45Sc", "quadrupole_coupling_size_MHz": 5.42, "highest_NQR_line_MHz": 1.15}, "P": {"Vzz_1e21_V_per_m2": 1.72, "asymmetry": 0.09}, "Se": {"Vzz_1e21_V_per_m2": -2.97, "asymmetry": 0.75}}}, "structure": {"cell": {"a": 3.813, "b": 5.375, "c": 11.638}, "sites": [["Sc", "2a", 0, 0, 0], ["Sc", "4i", 0, 0, 0.3512], ["P", "2d", 0.5, 0, 0.5], ["Se", "4j", 0.5, 0, 0.1708]], "relaxed_in": "r²SCAN", "starting_structure": "a calculated one from the Alexandria database"}, "ground_state": {"method": "r²SCAN", "program": "dft", "energy_above_hull_meV_per_atom": 10, "magnetic_order": "none"}, "notes_on_the_results": {"notes": ["At P and Se, a coarser mesh of k-points may change the gradient by up to a quarter, or by 0.04 × 10²¹ V/m² where it is small.", "The remaining notes are on the crystal's structure and ground state.", "Another structure of this formula, one from Alexandria in space group C2/m, lies 9 meV per atom below the crystal."]}, "run_times": {"this_property": ["r²SCAN single point with electric field gradients (6 atoms, 3,087 k-points): 15 s on 16 vCPUs (AMD EPYC).", "r²SCAN single point with electric field gradients (6 atoms, 1,536 k-points): 20 s on 4 vCPUs (AMD EPYC).", "Together these used 5.3 vCPU-minutes."]}}